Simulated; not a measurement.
{"guest": "N", "face": "TiSi(210)", "about": "N in place of Si, from the face inwards. That bears on whether it gathers at the face of a growing film of TiSi, or is buried in it. The face was cut from the crystal with a = 6.52, b = 3.63, c = 4.99 Å, with Si and Ti outermost.", "method": "Plane-wave PAW DFT in VASP 6.6.1, with its usual datasets at 450 eV. rev-vdW-DF2 made the structures, from the proposals of the learned potential PET-MAD. RPBE, BEEF-vdW and r²SCAN+rVV10 are single points on those, with all lengths scaled to each one's own lattice. The face is an ideal one, in a small cell with no other defect, and energies are electronic unless they say otherwise. The slab is Ti40Si40, 10.6 Å thick with its lowest 24 atoms held, in a cell of 0.97 nm² by 24 Å. Its k-mesh is 2×2 shifted for structures and 3×4 shifted for energies, which are extrapolated from a Gaussian smearing of 0.2 eV, and have a dipole correction. The slab's runs have no spin, and each state was tested for a magnet from one start in rev-vdW-DF2. Against rev-vdW-DF2's, lengths are +1.0% in RPBE, +0.1% in BEEF-vdW, -0.2% in r²SCAN+rVV10. The guest is counted from NH3 less 3/2 H2, in the gas, and the atom that it replaces from solid Si, which needn't be in equilibrium with this compound.", "search": "One Si atom was replaced in each of 4 of its planes. At each site, PET-MAD relaxed 32 starts up to 1.5 Å off the site, and DFT the lowest one or two that stayed within 2.4 Å of it and left the other atoms on theirs. Any structure in which whole planes of the film had slid was set aside, even if lower, since these values are for the unfaulted film. The guest may be lower between the atoms, on top of the face, or where a neighbour has filled the site, none of which is sought here, and nor is any barrier.", "known_errors": ["Our check against measurements, mostly quoted ones, had only lone atoms in pure metals, with no halogen and only two on a lattice site. It added the interstitials' zero-point energies. For the deepest H's energy against the enthalpy of solution in the bulk, in 14 cases (H), rev-vdW-DF2 was off by a mean 0.11 eV (24% of their mean size), and by 21% in the changes between them, which met our mark. The first figure is 42% in RPBE, 52% in BEEF-vdW and 23% in r²SCAN+rVV10. For the face's state against the deepest, beside the enthalpy of segregation, in 15 cases (C, S, Si and H), rev-vdW-DF2 was off by a mean 0.29 eV (23% of their mean size), and by 56% in the changes between them, which missed our mark. The first figure is 25% in RPBE, 25% in BEEF-vdW and 30% in r²SCAN+rVV10. Those on a lattice site were off by 0.70 eV (50%) and 0.75 eV (79%), against measurements that we had marked beforehand as weak.", "In random samples, the differences between a case's states and tops moved by a mean 0.01 eV (1% of their mean size) and at most 0.10 eV, in 174 cases, with two more k-points each way in rev-vdW-DF2. Lone atoms' formation energies then moved by a mean 0.01 eV (1% of their mean size) and at most 0.14 eV, in 171 cases. The Bader charges' grid wasn't tested.", "Our DFT code, a second code with its own datasets, differed on the energies between states and tops by a mean 0.02 eV (1% of their mean size) and at most 0.14 eV, in 122 cases, and in r²SCAN+rVV10 by a mean 0.02 eV (1% of their mean size) and at most 0.15 eV, in 122 cases. It didn't repeat the formation energies.", "On lattice sites, a larger slab moved those differences in rev-vdW-DF2 by a mean 0.11 eV (13% of their mean size) and at most 0.53 eV, in 18 cases, and the formation energies by a mean 0.09 eV (5% of their mean size) and at most 0.59 eV, in 20 cases.", "Between the atoms, a larger slab moved those differences in rev-vdW-DF2 by a mean 0.08 eV (4% of their mean size) and at most 0.37 eV, in 9 cases, and the formation energies by a mean 0.05 eV (4% of their mean size) and at most 0.20 eV, in 9 cases.", "With three times the starts, on the same potential, 1 of 119 states and 1 of 15 tops were new or over 0.05 eV lower."], "sites": [{"site_under_the_outermost_atoms_Å": 0.0, "the_guest_lies": "in the site", "formation_energy_eV": {"rev-vdW-DF2": 0.55, "RPBE": 1.1, "BEEF-vdW": 0.76, "r²SCAN+rVV10": 0.8, "range": "0.55 eV, 69% of their mean size", "signs": "agree"}, "energy_over_that_at_5.0_Å_eV": {"rev-vdW-DF2": -0.65, "RPBE": -0.72, "BEEF-vdW": -0.85, "r²SCAN+rVV10": -0.74, "range": "0.20 eV, 27% of their mean size", "signs": "agree"}, "in_rev-vdW-DF2": {"move_off_the_site_Å": 0.69, "height_over_the_clean_face's_outermost_atoms_Å": -0.45, "nearest_neighbours_Å": {"Ti": [1.96, 1.99, 2.16]}, "bader_charge_e": -1.49, "largest_move_of_a_film_atom_Å": 0.33, "it_and_its_neighbours_Å": "N 0.00 0.00 -0.45; Ti 0.65 -1.80 -0.88; Ti -1.94 -0.42 -0.46; Ti 0.10 0.66 -2.50"}}, {"site_under_the_outermost_atoms_Å": 0.7, "the_guest_lies": "beside or over the vacancy, rather than in it", "formation_energy_eV": {"rev-vdW-DF2": 1.09, "RPBE": 1.66, "BEEF-vdW": 1.36, "r²SCAN+rVV10": 1.37, "range": "0.57 eV, 42% of their mean size", "signs": "agree"}, "energy_over_that_at_5.0_Å_eV": {"rev-vdW-DF2": -0.11, "RPBE": -0.16, "BEEF-vdW": -0.25, "r²SCAN+rVV10": -0.17, "range": "0.14 eV, 81% of their mean size", "signs": "agree"}, "in_rev-vdW-DF2": {"move_off_the_site_Å": 0.96, "height_over_the_clean_face's_outermost_atoms_Å": -0.87, "nearest_neighbours_Å": {"Ti": [1.86, 2.11, 2.13, 2.13]}, "bader_charge_e": -1.5, "largest_move_of_a_film_atom_Å": 0.5, "it_and_its_neighbours_Å": "N 0.00 0.00 -0.87; Ti 1.13 -1.38 -0.31; Ti -1.80 -1.10 -0.85; Ti 1.44 1.56 -0.88; Ti 0.18 -0.25 -2.98"}}, {"site_under_the_outermost_atoms_Å": 3.4, "the_guest_lies": "beside or over the vacancy, rather than in it", "formation_energy_eV": {"rev-vdW-DF2": 0.85, "RPBE": 1.49, "BEEF-vdW": 1.24, "r²SCAN+rVV10": 1.16, "range": "0.64 eV, 54% of their mean size", "signs": "agree"}, "energy_over_that_at_5.0_Å_eV": {"rev-vdW-DF2": -0.36, "RPBE": -0.33, "BEEF-vdW": -0.36, "r²SCAN+rVV10": -0.38, "range": "0.05 eV, 14% of their mean size", "signs": "agree"}, "in_rev-vdW-DF2": {"move_off_the_site_Å": 0.82, "height_over_the_clean_face's_outermost_atoms_Å": -3.18, "nearest_neighbours_Å": {"Ti": [1.92, 2.11, 2.15, 2.22, 2.22]}, "bader_charge_e": -1.57, "largest_move_of_a_film_atom_Å": 0.4, "it_and_its_neighbours_Å": "N 0.00 0.00 -3.18; Ti -0.41 1.81 -2.65; Ti 0.15 -0.76 -1.22; Ti -0.01 0.32 -5.30; Ti -2.10 -0.70 -3.20; Ti 2.21 0.26 -3.16"}}, {"site_under_the_outermost_atoms_Å": 5.0, "the_guest_lies": "in the site", "formation_energy_eV": {"rev-vdW-DF2": 1.2, "RPBE": 1.82, "BEEF-vdW": 1.61, "r²SCAN+rVV10": 1.54, "range": "0.62 eV, 40% of their mean size", "signs": "agree"}, "in_rev-vdW-DF2": {"move_off_the_site_Å": 0.7, "height_over_the_clean_face's_outermost_atoms_Å": -5.17, "nearest_neighbours_Å": {"Ti": [1.93, 2.14, 2.19, 2.21, 2.22]}, "bader_charge_e": -1.55, "largest_move_of_a_film_atom_Å": 0.42, "it_and_its_neighbours_Å": "N 0.00 0.00 -5.17; Ti -1.25 1.38 -5.67; Ti -0.29 0.20 -3.06; Ti 1.76 1.30 -5.12; Ti 0.52 -0.54 -7.25; Ti -1.53 -1.61 -5.18"}}], "run_times": ["rev-vdW-DF2 single points on a crystal at several volumes in VASP, 2 runs (2 to 8 atoms): 395 to 549 s each on 16 vCPUs (AMD EPYC, Intel Xeon).", "RPBE single points on a crystal at several volumes in VASP, 2 runs (2 to 8 atoms): 23 to 211 s each on 16 vCPUs (AMD EPYC, Intel Xeon).", "BEEF-vdW single points on a crystal at several volumes in VASP, 2 runs (2 to 8 atoms): 395 to 566 s each on 16 vCPUs (AMD EPYC, Intel Xeon).", "r²SCAN+rVV10 single points on a crystal at several volumes in VASP, 2 runs (2 to 8 atoms): 367 to 863 s each on 16 vCPUs (AMD EPYC).", "a search with the learned potential PET-MAD, 5 runs (80 atoms): 66 to 89 s each on 16 vCPUs (AMD EPYC, Intel Xeon).", "rev-vdW-DF2 relaxation of a slab in VASP, with the learned potential PET-MAD choosing the steps, 7 runs (80 atoms): 752 to 1,190 s each on 16 vCPUs (AMD EPYC, Intel Xeon).", "rev-vdW-DF2 single point on a slab in VASP, with Bader's charges by critic2, 6 runs (80 atoms): 1,230 to 4,116 s each on 16 vCPUs (AMD EPYC, Intel Xeon).", "RPBE, BEEF-vdW and r²SCAN+rVV10 single points on a slab in VASP, 5 runs (80 atoms): 4,405 to 7,571 s each on 16 vCPUs (AMD EPYC, Intel Xeon).", "rev-vdW-DF2 test for spin in VASP, 5 runs (80 atoms): 1,394 to 3,091 s each on 16 vCPUs (AMD EPYC, Intel Xeon).", "rev-vdW-DF2 relaxation of a molecule, and its single points in four functionals, in VASP, 2 runs (2 to 4 atoms): 132 to 197 s each on 16 vCPUs (AMD EPYC, Intel Xeon)."]}